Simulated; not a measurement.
{"formula": "NiPt6Sb", "space_group": "Fmmm", "property": "magnetic ordering temperature, exchange couplings and magnons", "method": {"name": "r²SCAN linear response, with a classical Monte Carlo", "program": "The DFT code and UppASD 6.0.2"}, "notes": ["The spins are turned slightly, with all the electrons free to relax, and the energy is mapped on E = −Σ J e·e over pairs of unit vectors, so a positive J favours parallel spins.", "The Curie–Weiss temperature is much rougher than an ordering temperature, and can have the wrong sign where couplings compete.", "A coupling's neighbours are the number of such pairs that an atom of its first site has, on average.", "The values leave out spin–orbit coupling.", "The remaining notes are on the crystal's structure and ground state.", "r²SCAN can give a metal moments that are too large, or that the real one lacks, and can choose the wrong order."], "caution": "Some of these results are doubtful; see the notes after them.", "structure": {"cell": {"a": 5.541, "b": 7.664, "c": 11.595}, "sites": [["Ni", "4a", 0, 0, 0], ["Pt", "8i", 0, 0, 0.2437], ["Pt", "16j", 0.25, 0.25, 0.122], ["Sb", "4b", 0, 0, 0.5]], "relaxed_in": "r²SCAN", "starting_structure": "a calculated one from the Alexandria database"}, "values": {"curie_temperature_K": 95, "mean_field_temperature_K": 102, "curie_weiss_temperature_K": 102, "model_keeps_the_order": true, "magnon_bandwidth_meV": 69, "mean_spins_with_what_they_induce_μB": {"Ni": 1.27}, "chief_couplings": [{"pair": "Ni–Ni", "distance_Å": 4.73, "neighbours": 4, "J_meV": 0.5}, {"pair": "Ni–Ni", "distance_Å": 5.54, "neighbours": 2, "J_meV": 1.23}, {"pair": "Ni–Ni", "distance_Å": 6.43, "neighbours": 4, "J_meV": 0.65}, {"pair": "Ni–Ni", "distance_Å": 6.95, "neighbours": 4, "J_meV": -1.06}, {"pair": "Ni–Ni", "distance_Å": 7.66, "neighbours": 2, "J_meV": -0.53}, {"pair": "Ni–Ni", "distance_Å": 8.89, "neighbours": 8, "J_meV": 0.54}, {"pair": "Ni–Ni", "distance_Å": 10.0, "neighbours": 8, "J_meV": 1.42}]}, "ground_state": {"method": "r²SCAN", "program": "dft", "energy_above_hull_meV_per_atom": 81, "magnetic_order": "ferromagnetic", "kind_of_order_is_decided_in_this_method": false}, "notes_on_the_results": {"notes": ["In this calculation it is a metal.", "All of one atom's couplings add up to: Ni +26.4 meV. The model fades them out between 12 and 24 Å, and each sum is of the faded ones, though the chief couplings are given whole. Couplings that aren't listed change these sums markedly.", "In the model this order is stable against every small turn, so no spiral, canting or other order lies lower.", "The magnons are from linear spin-wave theory without anisotropy, and the stiffness D of ħω = Dq² is 708 meV Å², the geometric mean of three principal values that run from 540 to 870. That is an exchange stiffness A of 2.9 pJ/m. But the long waves depend too much on distant couplings for that to be given as a value. The higher magnons would be broadened by the electrons' spin flips.", "The response is on a k-mesh of 864 points, with a smearing of 0.1 eV.", "A metal's distant couplings converge slowly. In our test on 142 metals of up to 16 atoms, by the force theorem, a k-mesh 1.5 times as fine, with the couplings faded out by 36 Å, changed the mean-field temperature by a median 1%. It changed those stiffnesses and magnon speeds that we would give as values by a median 3%, and one in ten by over 14%, and it reversed the order's stability against small turns in 9 of the metals.", "The remaining notes are on the crystal's structure and ground state.", "The magnetic order is undecided, since the lowest states are too close to rank with confidence.", "A non-collinear magnetic order, of which none was calculated, is likely to be lower."]}, "run_times": {"this_property": ["r²SCAN single point (8 atoms, 128 k-points, spin-polarised, light settings): 11 s on 4 vCPUs (Intel Xeon).", "r²SCAN single point with exchange couplings (8 atoms, 864 k-points, spin-polarised): 11 min on 8 vCPUs (Intel Xeon).", "UppASD, classical Heisenberg Monte Carlo temperature scan with the model's ground state and spin waves (1 spin and 243 couplings per cell, supercells of some thousands of spins): 4.2 min on 2 vCPUs (AMD EPYC).", "Together these used 98 vCPU-minutes."]}}